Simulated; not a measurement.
{"formula": "Pt2SnS6", "space_group": "C2/m", "property": "point defect", "of": {"defect": "interstitial Sn"}, "method": {"name": "r²SCAN+rVV10 supercell at one k-point, searched from several starting structures in PBEsol, corrected for its size, and set against HSE06's band edges", "program": "VASP 6.6.1, with our DFT code for the band edges and the permittivity, and pydefect 0.10.1 for the correction"}, "notes": ["Charges from +4 to −2 were calculated, in a supercell of 54 atoms whose images lie 10.7 Å apart. There, at one mean-value k-point, away from Γ, VASP relaxed 27 defect structures with PBEsol, and then, with r²SCAN+rVV10, the best at each charge that the defect held. A relaxation stops, often at its first step in the second functional, once it is predicted to gain under 4 meV more in the first or 8 meV in the second, and that gain is counted. One that runs out of steps may have up to 50 meV left. The size correction (after Kumagai and Oba) uses a static permittivity of 6.4 to 16.0 by axis.", "The remaining notes are on the crystal's structure and ground state.", "The gap in r²SCAN+rVV10 is typically 20 to 30% too narrow, by our tests."], "caution": "Some of these results are doubtful; see the notes after them.", "values": {"host_band_gap_eV": 1.93, "stable_charges": [2, 0], "further_charges_may_be_stable": true, "transition_levels": [{"charges": "+2/0", "above_valence_band_eV": 1.43, "below_conduction_band_eV": 0.5}], "formation_energy_with_fermi_level_at_valence_band_top_eV": {"+4": 0.21, "+3": -0.04, "+2": -0.12, "0": 2.75}, "formation_energy_with_fermi_level_in_mid_gap_eV": 1.81, "growth_for_these_energies": {"favours_the_defect": "most", "chemical_potentials_from_elements_at_0_K_eV": {"Sn": -1.06}, "in_equilibrium_with": ["solid PtSn₂S₆ from our own calculations", "solid PtS from the Materials Project"]}, "opposite_growth": {"chemical_potentials_from_elements_at_0_K_eV": {"Sn": -1.72}, "in_equilibrium_with": ["elemental S", "solid PtS₂ from the Materials Project"], "adds_to_formation_energy_eV": 0.66}}, "structure": {"cell": {"a": 11.417, "b": 3.579, "c": 9.937, "beta": 113.78}, "sites": [["Pt", "4i", 0.3312, 0, 0.6641], ["Sn", "2a", 0, 0, 0], ["S", "4i", 0.0165, 0, 0.2647], ["S", "4i", 0.3206, 0, 0.42], ["S", "4i", 0.3257, 0, 0.9016]], "relaxed_in": "r²SCAN+rVV10", "starting_structure": "a calculated one from the Alexandria database"}, "ground_state": {"method": "r²SCAN+rVV10", "program": "our DFT code", "energy_above_hull_meV_per_atom": 0, "magnetic_order": "none"}, "notes_on_the_results": {"notes": ["Aligned by the mean electrostatic potential, HSE06's valence-band top lies 0.27 eV below r²SCAN+rVV10's, and its conduction-band bottom 0.26 eV above r²SCAN+rVV10's, whose gap is 1.40 eV with the supercell's settings. These values leave out spin–orbit coupling, which widens the ground state's gap by 0.02 eV. Unless it is said below, a deep level stays put while those edges move, so its depth changes by that edge's shift.", "The level (+2/0) takes more than one electron at once, but there the charge +1 lies 0.04 eV higher with its electron self-trapped (and its self-interaction taken out), so near that a negative U isn't shown.", "At a charge of +2, it has 6 S at 2.60 to 2.73 Å. At a charge of 0, it has 5 S at 2.46 to 2.97 Å and 1 Pt at 2.73 Å, and one S atom has moved 1.0 Å off its site.", "At a charge of +4 it or the atoms near it can rearrange, but the best such structure that was found misses being stable by 0.33 eV where it comes nearest: it has 6 S at 2.50 to 2.70 Å.", "From its element at 0 K, whatever else that would form, it costs 1.06 eV less.", "The following capture's numbers are only for information, and aren't settled, since one of its two states is never stable. At a charge of +1 the defect can capture a hole from the valence-band top, which frees 1.48 eV. The atoms then move, by 2.6 amu^½ Å in mass-weighted distance, and give 0.48 eV to phonons, so the emission peaks at 1.00 eV. Of that relaxation, 0.07 eV is the correction for the cell's size, mostly for the ions' polarisation beyond it. The motion and its forces are only those within the cell. By the forces that set off that motion, the phonons' mean energy is 28 meV, and so the Huang–Rhys factor is 17. That makes the band 0.27 eV wide at half its height in the cold, and 0.39 eV at 300 K. The two states' parabolas cross 0.52 eV up, which is the classical barrier to capture without light. Any error in HSE06's gap passes into these energies. This capture is at the level (+2/+1), 1.48 eV above the valence-band top and 0.45 eV below the conduction-band bottom. That isn't among the levels above, since the state at a charge of +1 misses being stable by 0.04 eV where it comes nearest. In that state the electron traps itself. 38% of its orbital is on one Pt, with 29% in all on two S nearby. The Pt's 6 bonds to S, of 2.36 to 2.41 Å, change by between −0.04 and +0.24 Å.", "At a charge of −2, r²SCAN+rVV10's own state would be stable. It is left out, since this method can't put a further electron's energy on the same footing as the trapped first one's, so the defect may well turn negative.", "These further numbers aren't settled. A state at a charge of −2 isn't counted, since this method can't put a further, loosely held electron on the same footing as the trapped first one. If it is counted, then by r²SCAN+rVV10's own states, at +4, +3, +2, +1, 0, −1 and −2, without the trapped one, (0/−2) lies 0.27 eV below the conduction-band bottom.", "With the Fermi level at the valence-band top, the formation energy is 1.36 eV at a charge of +1. By these runs that charge is never stable.", "With the Fermi level less than 0.06 eV above the valence-band top its energy is below zero, so it would form until it had pushed the Fermi level back.", "At a charge of +3, where it isn't stable, the last carriers may be the band's own, which only so small a cell holds near the defect. The size correction reaches 2.4 eV, so the energy at a charge of +4 and +3 is less sure. Only its likeliest places were calculated, so a lower one may have been missed. Only the nearest neighbours are listed, so longer bonds may be left out."], "on_the_method": {"known_error": "This sort of defect wasn't checked systematically, but donors' levels deeper than 0.1 eV were 0.4 eV from measured ones on average, and anion vacancies' 0.6 eV; formation energies were 0.5 eV off for Schottky and Frenkel pairs, nearly all in halides, and a like calculation of neutral oxygen vacancies was 0.8 eV off."}}, "run_times": {"this_property": ["Our DFT code, r²SCAN single point, 2 runs (9 atoms): 9 s (54 k-points) and 17 s (240 k-points) on 4 vCPUs (AMD EPYC).", "Our DFT code, r²SCAN single point with band energies, 4 runs (9 atoms, 54 k-points): from 10 s (bands at 15 k-points) to 17 s (bands at 103 k-points) on 4 vCPUs (AMD EPYC), summing to 50 s.", "Our DFT code, HSE06 single point with band energies (9 atoms, 120 k-points, bands at 8 k-points): 2.9 min on 16 vCPUs (Intel Xeon).", "Our DFT code, r²SCAN single point with band energies (9 atoms, 135 k-points, bands at 4 k-points): 14 s on 4 vCPUs (Intel Xeon).", "Our DFT code, r²SCAN DFPT Γ-point phonons, permittivity and Born charges with their ground state (9 atoms, 120 k-points, further k-points of its own for the field's response): 1.8 min on 16 vCPUs (Intel Xeon).", "pydefect, finite-size charge corrections, 34 runs: 2 to 7 s each on 4 vCPUs (Intel Xeon), summing to 95 s.", "Its runs, timed or not, include those on the perfect crystal, and any on an element, but not those behind its hull of competing phases."]}}